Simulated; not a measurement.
{"formula": "Sc2MgAu", "space_group": "P4/mmm", "property": "optical response and colour of a metal", "method": {"name": "r²SCAN", "program": "dft", "known_error": "In our tests on 21 metals, its reflectance near 633 nm missed the measured one by 4 percentage points in the median, but by 19 to 28 in copper, TiN and AuAl₂, and in an earlier test by 38 in VN."}, "notes": ["The spectrum is that of independent particles, without local fields or spin–orbit coupling. The free electrons' damping isn't calculated, but taken as 0.1 eV. The transitions between bands are smeared by 0.1 eV, and their lifetimes, which would smooth peaks and dips, are left out.", "A reflectance is a flat surface's at normal incidence, and the colour is that of its mirror reflection in daylight. They and ε are means over polarisations. The film is free-standing and has that mean ε, and the sunlight is AM1.5G. The sphere is far smaller than the wavelength, and a value for a range is a mean over photon energy.", "r²SCAN puts the filled d bands of Au too high, so any transitions from them begin too low, in a true metal by some tenths of an eV.", "The lowest plasmon is taken as the first energy at which ε₁ rises through zero with an ε₂ under 2, or under 5 if that zero is sharp. The strongest peak of energy loss can lie far higher. Over 8 eV ε₁ often grazes zero, so the plasmon can be many eV wide, and another zero could have counted. Its energy hasn't been tested against measurement."], "values": {"unscreened_plasma_energy_of_free_electrons_eV": 4.22, "least_unscreened_plasma_energy_over_polarisations_eV": 3.32, "polarisation_of_plasmon_and_onset": "across c", "lowest_plasmon_eV": 12.03, "interband_onset_eV": null, "reflectance_percent": {"450 nm": 48, "550 nm": 47, "633 nm": 53, "650 nm": 54}, "permittivity_at_633_nm": {"ε1": -3.7, "ε2": 13}, "interband_ε2": {"0.5 eV": 48, "0.75 eV": 28, "1 eV": 22, "1.25 eV": 20, "1.5 eV": 19, "2 eV": 13, "3 eV": 7.4, "5 eV": 7.6}, "plasmonic_quality_−ε1/ε2_at_633_nm": 0.28, "colour_CIELAB": {"L*": 75, "a*": 3, "b*": 1, "C*": 4}, "sunlight_absorbed_by_an_opaque_piece_percent": 44, "daylight_through_a_10_nm_film_percent": 36, "width_of_hyperbolic_range_eV": 0.0, "absorption_of_a_small_sphere_in_water_um2_per_um3": {"400 to 700 nm": 25, "700 to 1350 nm": 7.3}, "mean_interband_ε2_from_800_to_2500_nm": 25}, "structure": {"cell": {"a": 3.502, "c": 6.828}, "sites": [["Sc", "2g", 0, 0, 0.2679], ["Mg", "1c", 0.5, 0.5, 0], ["Au", "1d", 0.5, 0.5, 0.5]], "relaxed_in": "r²SCAN", "starting_structure": "a calculated one from the Alexandria database"}, "ground_state": {"method": "r²SCAN", "program": "dft", "energy_above_hull_meV_per_atom": 73, "magnetic_order": "none"}, "notes_on_the_results": {"notes": ["The free electrons' plasma energy is 4.22 eV (4.6 across c and 3.3 along c). The plasmon is given for light polarised across c, where the crystal conducts best. That polarisation's ε₁ first rises through zero at 2.28 eV, but with an ε₂ of 10 that is too damped to count as a plasmon. The lowest zero that is sharp, or has little loss, is the plasmon at 12.03 eV.", "Up to 8 eV, the mean ε₂ of the transitions between bands has a local peak of 11 at 5.7 eV. For light polarised across c, the ε₂ of the transitions between bands is already over 1 at 0.3 eV, the lowest energy that is looked at, so no onset is given. A clear window, in which it stays under 1 just above the plasmon, is looked for only where the plasmon lies under 5 eV.", "At 633 nm, depending on the polarisation, it reflects 51% across c and 58% along c, a contrast of 8 points by the unrounded values.", "Between 0.5 and 5 eV, a small sphere of it in water absorbs with its most prominent peak at 4.56 eV, where its cross-section for each volume is 47 μm² per μm³ and ε is 1.4 + 6.0i for the polarisation that absorbs most. The sphere's plasmon needs ε₁ near −3.5 and a small ε₂.", "From 0.88 eV to 1.19 eV, ε₁ is negative for one polarisation and positive for another, and that is the widest of several such stretches. But to count as hyperbolic it has to be larger in size than ε₂ in both, and no such range is 0.05 eV wide. Within that stretch it comes nearest at 1.00 eV, where ε is −17 + 19i across c and 2.5 + 33i along c."]}, "run_times": {"this_property": ["r²SCAN single point with independent-particle optics (4 atoms, 720 k-points, 180-point k-mesh for the optics, 62 bands, k·p interpolation between the k-points): 36 s on 4 vCPUs (Intel Xeon)."]}}